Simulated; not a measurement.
{"material": "amorphous SiO₂/largely crystalline HfO₂ with an oxide layer of 75% Ta and 25% V", "family": "dipole layers between amorphous silica and largely crystalline hafnia", "design": {"dopant": "Ta", "codopant": "V", "share": 25}, "added_cations_1e14_per_cm2": {"Ta": 5.44, "V": 1.81}, "method": "Learned potentials made this structure. NEP89 quenched the two films, and PET-MAD relaxed them, and then, with every mass set to 25 u, melted the middle of the stack at 5000 K, held it at 3200 K for 4.5 ps, cooled it to 1400 K in 9 ps and then to 100 K, and relaxed it. r²SCAN at 500 eV (PAW, Γ point, dipole correction) then relaxed it for up to 12 steps, towards 0.12 eV/Å. Atoms tagged 0 stayed where the potentials put them, and those tagged 2 moved as one body. The undoped stacks' and crystalline oxides' values were calculated beforehand in the DFT code, with the same PAW files. A threshold shift is the vacuum step of a blank, which is the same stack with a layer of HfO₂, less this stack's.", "check_against_measurements": "This method missed its check: for six elements, differences between mean shifts were 0.32 V off, where 0.25 was allowed and predicting no change gives 0.44. That supports a large change's direction, and not its size. The other quantities are unchecked. No measured shift was compared for V.", "limits": "There is no silicon channel, gate metal or fixed charge, and the layer was put at the interface by hand. The potentials have no explicit long-range electrostatics. PET-MAD's energies favour large dipoles more than r²SCAN's do, so it probably exaggerates differences between layers. The slab's free faces can set its gap. The melt's height is fixed by an assumed volume for each oxide, which the added thickness mostly repeats.", "note": "This is one small glass. Its step scatters from glass to glass by 0.6 to 1.2 V, depending on the layer, so only the mean of many is a prediction. A state's shares are as the DFT code divides it among the atoms, and another division would give other shares.", "zero_of_the_shifts": "The blank only adds HfO₂ to HfO₂, which should shift nothing, yet its vacuum step lies 0.26 ± 0.05 V from that of the stack with no layer, for an unknown cause. So the zero of these shifts is unsure by about that much, and those from the blank were mostly more negative than the measured ones. This layer's mean shift is negative from the blank and positive from the stack with no layer, so the calculation doesn't show which way it moves a threshold.", "threshold_shift_of_all_cells_V": {"mean": -0.199, "standard_error": 0.051, "cells": 126, "mean_from_the_stack_with_no_layer": 0.058}, "r2SCAN": {"vacuum_step_hafnia_less_silica_eV": -1.484, "slab_gap_eV": 2.694, "highest_filled_state_shares": {"O": 0.96, "Si": 0.01, "Hf": 0.02, "V": 0.0, "Ta": 0.01}, "lowest_empty_state_shares": {"O": 0.27, "Si": 0.01, "Hf": 0.0, "V": 0.69, "Ta": 0.03}, "threshold_shift_V": -0.519, "largest_force_left_eV_per_angstrom": 0.105, "dopants": {"Ta": {"effective_coordination_number": 5.13, "oxygen_bond_angstrom": 1.95, "share_of_its_oxygens_on_Si": 0.4, "share_of_its_oxygens_on_Hf": 0.47}, "V": {"effective_coordination_number": 3.87, "oxygen_bond_angstrom": 1.718, "share_of_its_oxygens_on_Si": 0.38, "share_of_its_oxygens_on_Hf": 0.12}}, "Si_O_Si_bridges": 39, "oxygens_on_one_Si": 18, "O_O_bonds": 0}, "structure_from_the_learned_potentials": {"cell_angstrom": [10.5, 10.5, 31.0], "elements": "O O Si O Si Si Si O O O O Si O O O O O O O Si O Si O Si O Si Si O O Si O Si O O O O O Si O O Si O Si Si O O Si O O O O Si Si O O O Si O Si O O O O O O O O Si O Si Si O Hf O O Hf O Hf O O Hf O Hf O O O O O Hf Hf O O Hf O O O O Hf O O Hf O O O O O O O Hf Hf O O O O Hf O Hf O Hf Hf O O Hf Hf Hf O O Hf O O Hf O Hf O O O O Hf O Hf O O O O V O O O Ta O V O O O O O Ta Ta Ta O O O O Ta O O O O O Ta O O", "tags": "0111000110110110100101010110110110111100010001011111101100011000100111012211111112222121122112112121121111221221212222211222112122222111221121211111111111111111111111111111", "positions_angstrom": [[1.367, 3.552, 9.445], [2.16, 5.236, 11.58], [6.945, 4.784, 9.933], [3.868, 0.622, 12.157], [2.68, 0.043, 7.65], [1.785, 3.06, 7.948], [7.221, 2.867, 6.333], [2.58, 7.283, 13.203], [8.768, 8.657, 11.182], [1.906, 1.447, 7.882], [6.166, 9.627, 11.744], [4.294, 0.264, 16.826], [5.672, 4.278, 9.037], [10.147, 6.866, 16.308], [3.367, 9.425, 16.503], [3.459, 10.0, 8.996], [6.535, 4.395, 13.376], [0.466, 3.497, 7.023], [2.461, 7.602, 8.975], [2.27, 2.357, 15.647], [6.526, 1.433, 5.932], [0.088, 9.554, 13.8], [8.234, 2.994, 7.686], [7.596, 9.796, 10.981], [9.153, 5.465, 6.956], [7.056, 5.703, 12.559], [8.511, 1.261, 13.075], [6.089, 9.77, 7.166], [8.238, 0.648, 11.595], [4.589, 9.658, 12.162], [8.081, 5.749, 9.274], [10.414, 8.649, 11.149], [10.483, 3.974, 11.334], [5.876, 3.805, 6.546], [8.629, 1.855, 20.908], [0.433, 7.155, 11.549], [6.29, 5.693, 11.133], [1.535, 3.846, 11.017], [10.291, 7.312, 8.269], [7.688, 7.738, 7.744], [4.943, 3.433, 7.857], [9.607, 0.358, 13.873], [8.811, 6.591, 8.076], [9.366, 3.856, 6.803], [3.839, 0.305, 6.502], [3.845, 8.624, 11.137], [5.399, 0.698, 6.898], [2.402, 2.67, 11.705], [8.635, 5.377, 12.398], [7.547, 0.602, 18.298], [1.037, 2.006, 16.702], [1.422, 6.321, 12.557], [8.985, 3.902, 11.809], [5.242, 8.067, 8.956], [7.826, 3.609, 10.679], [7.352, 7.17, 15.89], [3.756, 8.474, 9.527], [8.5, 3.417, 5.414], [6.584, 8.789, 8.334], [2.091, 1.715, 14.125], [0.801, 5.719, 13.934], [1.533, 9.385, 7.353], [3.312, 3.668, 7.646], [7.314, 9.8, 9.382], [7.061, 1.574, 13.793], [0.505, 9.265, 9.746], [5.182, 1.82, 8.089], [9.958, 8.039, 17.438], [9.065, 2.755, 12.93], [3.156, 1.884, 12.893], [1.046, 8.33, 8.532], [0.558, 9.624, 12.252], [8.28, 9.624, 24.052], [4.782, 0.56, 25.579], [2.341, 6.944, 16.127], [8.078, 0.024, 20.209], [1.356, 9.263, 22.002], [4.741, 5.224, 20.059], [8.209, 9.424, 21.979], [4.719, 9.239, 21.938], [10.017, 3.142, 21.474], [10.028, 5.492, 23.77], [1.276, 4.373, 24.056], [3.03, 0.236, 23.767], [3.029, 5.483, 23.761], [9.831, 9.71, 19.977], [10.03, 0.241, 23.759], [4.663, 6.986, 15.222], [2.855, 8.019, 18.022], [6.53, 6.959, 25.152], [1.278, 0.558, 25.58], [8.961, 1.442, 15.949], [4.806, 10.375, 20.187], [1.276, 3.0, 25.53], [9.981, 4.551, 19.998], [1.425, 9.294, 14.668], [4.775, 3.002, 25.534], [8.412, 5.832, 19.582], [3.028, 2.958, 23.574], [4.588, 6.733, 21.54], [6.686, 2.846, 21.473], [8.277, 5.812, 25.586], [4.821, 3.93, 21.829], [7.384, 9.541, 14.631], [3.211, 9.064, 19.748], [6.49, 9.107, 19.957], [10.029, 8.215, 23.573], [6.529, 8.213, 23.569], [6.492, 7.795, 21.469], [10.03, 6.962, 25.158], [4.779, 5.81, 25.575], [3.084, 6.475, 19.45], [10.03, 2.965, 23.572], [8.494, 7.005, 21.29], [3.03, 6.957, 25.149], [3.029, 8.209, 23.565], [10.031, 1.708, 25.154], [6.531, 0.24, 23.762], [6.53, 1.706, 25.157], [1.415, 5.273, 19.784], [7.51, 5.45, 17.761], [8.281, 0.558, 25.58], [1.279, 9.623, 24.051], [3.03, 1.706, 25.158], [10.092, 8.37, 21.368], [3.762, 1.308, 21.144], [8.279, 8.254, 25.525], [2.914, 7.967, 21.42], [4.779, 8.251, 25.523], [8.281, 3.0, 25.528], [4.779, 4.368, 24.055], [6.53, 5.488, 23.764], [8.28, 4.375, 24.057], [1.123, 5.205, 17.838], [4.998, 4.969, 17.997], [6.497, 6.21, 20.125], [1.282, 8.252, 25.524], [4.781, 9.622, 24.051], [1.327, 4.314, 21.93], [6.676, 3.653, 17.682], [1.282, 5.811, 25.581], [6.311, 3.594, 19.67], [6.524, 2.961, 23.576], [9.349, 7.318, 18.774], [7.886, 7.995, 14.49], [5.752, 10.275, 16.308], [6.314, 0.992, 20.972], [0.944, 8.502, 17.885], [0.978, 5.511, 15.901], [1.077, 6.955, 20.923], [9.868, 2.684, 16.691], [4.372, 9.214, 13.708], [3.656, 1.611, 16.142], [8.921, 9.229, 16.89], [2.965, 3.898, 19.96], [9.576, 8.255, 14.042], [2.761, 2.764, 21.515], [7.607, 0.172, 16.531], [5.703, 6.368, 16.66], [2.272, 3.973, 15.609], [6.581, 2.155, 16.256], [8.215, 4.148, 21.961], [9.999, 4.06, 15.743], [6.003, 3.005, 14.524], [6.953, 7.164, 13.243], [4.435, 0.587, 18.379], [4.92, 7.583, 17.789], [5.915, 4.459, 15.819], [8.816, 3.084, 17.959], [3.126, 8.204, 14.73], [4.388, 2.698, 13.64], [1.141, 1.911, 21.196]]}, "structure_after_r2SCAN": {"cell_angstrom": [10.5, 10.5, 31.0], "elements": "O O Si O Si Si Si O O O O Si O O O O O O O Si O Si O Si O Si Si O O Si O Si O O O O O Si O O Si O Si Si O O Si O O O O Si Si O O O Si O Si O O O O O O O O Si O Si Si O Hf O O Hf O Hf O O Hf O Hf O O O O O Hf Hf O O Hf O O O O Hf O O Hf O O O O O O O Hf Hf O O O O Hf O Hf O Hf Hf O O Hf Hf Hf O O Hf O O Hf O Hf O O O O Hf O Hf O O O O V O O O Ta O V O O O O O Ta Ta Ta O O O O Ta O O O O O Ta O O", "tags": "0111000110110110100101010110110110111100010001011111101100011000100111012211111112222121122112112121121111221221212222211222112122222111221121211111111111111111111111111111", "positions_angstrom": [[1.367, 3.552, 9.445], [2.003, 5.179, 11.633], [6.914, 4.823, 9.943], [3.697, 0.554, 12.215], [2.68, 0.043, 7.65], [1.785, 3.06, 7.948], [7.221, 2.867, 6.333], [2.316, 7.252, 13.197], [8.666, 8.632, 11.154], [1.906, 1.447, 7.882], [6.044, 9.602, 11.759], [3.856, 0.19, 16.853], [5.672, 4.278, 9.037], [9.635, 6.743, 16.233], [2.964, 9.331, 16.554], [3.459, 10.0, 8.996], [6.316, 4.408, 13.37], [0.466, 3.497, 7.023], [2.461, 7.602, 8.975], [1.848, 2.282, 15.64], [6.526, 1.433, 5.932], [-0.146, 9.529, 13.812], [8.234, 2.994, 7.686], [7.49, 9.771, 10.998], [9.153, 5.465, 6.956], [6.95, 5.695, 12.601], [8.346, 1.259, 13.087], [6.089, 9.77, 7.166], [8.107, 0.629, 11.612], [4.463, 9.606, 12.201], [8.081, 5.749, 9.274], [10.31, 8.64, 11.114], [10.337, 3.937, 11.253], [5.876, 3.805, 6.546], [7.991, 1.774, 20.917], [0.285, 7.123, 11.479], [6.267, 5.758, 11.13], [1.406, 3.802, 11.023], [10.291, 7.312, 8.269], [7.688, 7.738, 7.744], [4.943, 3.433, 7.857], [9.414, 0.355, 13.911], [8.811, 6.591, 8.076], [9.366, 3.856, 6.803], [3.839, 0.305, 6.502], [3.768, 8.585, 11.137], [5.399, 0.698, 6.898], [2.212, 2.594, 11.718], [8.519, 5.32, 12.471], [7.088, 0.445, 18.279], [0.576, 1.934, 16.645], [1.196, 6.273, 12.536], [8.875, 3.874, 11.825], [5.242, 8.067, 8.956], [7.717, 3.61, 10.696], [6.847, 7.191, 16.01], [3.756, 8.474, 9.527], [8.5, 3.417, 5.414], [6.584, 8.789, 8.334], [1.807, 1.637, 14.106], [0.497, 5.675, 13.879], [1.533, 9.385, 7.353], [3.312, 3.668, 7.646], [7.314, 9.8, 9.382], [6.881, 1.605, 13.754], [0.505, 9.265, 9.746], [5.182, 1.82, 8.089], [9.44, 7.88, 17.41], [8.967, 2.725, 12.936], [2.922, 1.8, 12.921], [1.046, 8.33, 8.532], [0.364, 9.598, 12.273], [7.612, 9.513, 24.078], [4.114, 0.449, 25.605], [1.886, 6.868, 16.101], [7.449, -0.063, 20.246], [0.709, 9.166, 22.022], [4.125, 5.128, 20.03], [7.566, 9.332, 22.006], [4.06, 9.14, 21.968], [9.37, 3.064, 21.494], [9.359, 5.381, 23.797], [0.608, 4.262, 24.082], [2.362, 0.125, 23.794], [2.36, 5.372, 23.787], [9.175, 9.575, 19.98], [9.362, 0.13, 23.786], [4.249, 6.876, 15.255], [2.333, 7.919, 18.002], [5.862, 6.848, 25.179], [0.61, 0.447, 25.606], [8.531, 1.365, 15.946], [4.168, 10.294, 20.235], [0.607, 2.889, 25.556], [9.369, 4.463, 20.007], [1.189, 9.269, 14.676], [4.107, 2.891, 25.56], [7.804, 5.743, 19.627], [2.36, 2.847, 23.6], [3.926, 6.634, 21.524], [6.039, 2.763, 21.491], [7.609, 5.701, 25.612], [4.175, 3.838, 21.825], [7.069, 9.508, 14.624], [2.614, 8.966, 19.743], [5.851, 9.02, 19.995], [9.36, 8.104, 23.599], [5.861, 8.102, 23.596], [5.839, 7.699, 21.486], [9.362, 6.851, 25.184], [4.111, 5.699, 25.601], [2.478, 6.362, 19.394], [9.362, 2.854, 23.598], [7.864, 6.924, 21.295], [2.362, 6.846, 25.175], [2.361, 8.098, 23.591], [9.362, 1.597, 25.18], [5.863, 0.13, 23.788], [5.862, 1.595, 25.184], [0.791, 5.195, 19.733], [6.939, 5.36, 17.808], [7.612, 0.447, 25.606], [0.611, 9.512, 24.078], [2.361, 1.596, 25.184], [9.457, 8.277, 21.392], [3.105, 1.236, 21.154], [7.61, 8.143, 25.552], [2.271, 7.89, 21.432], [4.11, 8.14, 25.549], [7.613, 2.889, 25.554], [4.11, 4.258, 24.081], [5.862, 5.377, 23.79], [7.611, 4.264, 24.084], [0.574, 5.083, 17.782], [4.449, 4.836, 17.969], [5.869, 6.121, 20.149], [0.613, 8.141, 25.55], [4.112, 9.512, 24.078], [0.672, 4.228, 21.959], [6.152, 3.534, 17.683], [0.613, 5.7, 25.608], [5.748, 3.504, 19.672], [5.856, 2.85, 23.603], [8.798, 7.151, 18.729], [7.663, 7.981, 14.686], [5.301, 10.23, 16.274], [5.677, 0.908, 21.003], [0.415, 8.349, 17.88], [0.566, 5.445, 15.843], [0.458, 6.876, 20.894], [9.414, 2.642, 16.661], [4.168, 9.11, 13.722], [3.193, 1.537, 16.216], [8.467, 9.086, 16.788], [2.314, 3.82, 19.973], [9.316, 8.272, 14.076], [2.104, 2.694, 21.534], [7.159, 0.105, 16.495], [5.26, 6.283, 16.741], [1.831, 3.9, 15.589], [6.168, 2.067, 16.214], [7.568, 4.066, 21.982], [9.541, 3.971, 15.657], [5.759, 2.994, 14.482], [6.86, 7.114, 13.372], [4.018, 0.506, 18.406], [4.426, 7.468, 17.855], [5.543, 4.387, 15.82], [8.312, 3.042, 17.901], [2.855, 8.152, 14.726], [4.126, 2.643, 13.676], [0.485, 1.832, 21.22]]}, "run_times": ["melt and quench of 2 cells with the learned potential PET-MAD, 64 runs (172 atoms): 2,149 to 5,078 s each on 4 vCPUs (AMD EPYC, Intel Xeon).", "r²SCAN relaxation, 128 runs (172 atoms): 144 to 738 s each on 16 vCPUs (AMD EPYC, Intel Xeon).", "HSE06 single point, 4 runs (172 atoms): 580 to 1,245 s each on 16 vCPUs (AMD EPYC, Intel Xeon)."]}